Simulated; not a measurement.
{"formula": "NiMoO4", "space_group": "Cmcm", "property": "phonon spectrum", "method": {"name": "harmonic phonons by finite displacements in r²SCAN+U", "program": "The DFT code for the forces and phonopy 4.13 for the interpolation, with our own scripts for the force constants and sums", "known_error": "In our tests of r²SCAN on magnetic insulators, mostly with a U, the highest optical frequency at Γ, without any longitudinal shift, was typically 1% from the measured one and at worst 35% (17 crystals), and the entropy, which lacks the spins' part, up to 22% too low (4)."}, "notes": ["The force constants are from frozen waves at 6 distinct wavevectors, on a superlattice that is at least 10 Å across.", "The LO–TO splitting is from Born charges and ε∞ found by perturbation theory with PBEsol+U, on the crystal as relaxed in PBEsol+U, with a U of 4.38 eV on Mo and 6.2 eV on Ni, so the longitudinal modes and the highest frequency are less sure than the rest.", "The optical frequencies at Γ are without the shift of the longitudinal modes.", "The sums over the modes are given whether or not the crystal survives to each temperature, and leave out anharmonicity, thermal expansion and the spins' part.", "An instability between the calculated wavevectors could be missed, as could a weak one to a uniform strain.", "The Debye temperature is that of a Debye spectrum with the same mean frequency, and can lie far from the usual one, which rests on the sound waves.", "The dispersion's lines are in the reciprocal axes of the conventional cell, and run from Γ up to the wave that doubles the primitive cell. A point with * is interpolated, which is least sure for the lowest branches, and can make a real mode imaginary. At ζ = 0 the longitudinal modes have their shift for that direction.", "Wavevectors q are in the reciprocal axes of the conventional cell. After ≡ comes the shortest equivalent one.", "The remaining notes are on the crystal's structure and ground state.", "In our tests on oxides of divalent Mn or Ni, the gap in r²SCAN with a U was mostly too narrow, by up to 1.8 eV.", "r²SCAN+U can choose the wrong magnetic order, or give one to a crystal that really has none."], "values": {"has_imaginary_modes": false, "highest_frequency_cm-1": 988, "optical_frequencies_at_gamma_cm-1": [116, 141, 158, 166, 175, 180, 188, 209, 217, 238, 246, 264, 268, 305, 309, 317, 351, 363, 363, 366, 378, 379, 380, 394, 399, 726, 738, 793, 795, 872, 916, 947, 953], "highest_longitudinal_frequency_at_gamma_cm-1": 988, "frequencies_at_zone_boundary_cm-1": {"q = (0, 0, 1/2)": [81, 81, 86, 86, 100, 100, 194, 194, 208, 208, 223, 223, 234, 234, 238, 238, 317, 317, 334, 334, 356, 356, 374, 374, 381, 381, 417, 417, 732, 732, 790, 790, 933, 933, 952, 952], "q = (1/2, 1/2, 0)": [83, 91, 102, 125, 137, 150, 158, 171, 190, 197, 230, 230, 241, 255, 262, 267, 281, 303, 311, 329, 346, 348, 357, 368, 381, 408, 416, 417, 765, 772, 781, 866, 887, 901, 952, 963], "q = (1, 0, 1/2) ≡ (0, 1, 1/2)": [93, 93, 112, 112, 158, 158, 165, 165, 196, 196, 211, 211, 212, 212, 259, 259, 282, 282, 310, 310, 367, 367, 373, 373, 386, 386, 423, 423, 741, 741, 842, 842, 908, 908, 957, 957], "q = (1, 0, 0) ≡ (0, 1, 0)": [93, 104, 117, 123, 125, 151, 156, 168, 172, 181, 206, 214, 232, 235, 258, 264, 269, 279, 315, 328, 347, 353, 354, 377, 395, 395, 414, 454, 735, 747, 834, 860, 891, 898, 948, 980], "q = (1/2, 1/2, 1/2)": [99, 99, 108, 108, 151, 151, 174, 174, 201, 201, 206, 206, 251, 251, 271, 271, 292, 292, 328, 328, 343, 343, 368, 368, 385, 385, 411, 411, 766, 766, 810, 810, 914, 914, 952, 952]}, "dispersion_cm-1": {"(ζ, 0, 0)": {"ζ = 0": [0, 0, 0, 116, 141, 158, 166, 175, 180, 188, 217, 217, 238, 246, 268, 276, 305, 317, 334, 351, 363, 363, 366, 378, 379, 380, 394, 399, 726, 793, 795, 872, 874, 916, 947, 953], "ζ = 1/2*": [82, 92, 107, 137, 139, 148, 158, 159, 181, 209, 222, 239, 242, 248, 271, 272, 272, 296, 319, 322, 346, 350, 359, 369, 393, 396, 402, 427, 765, 773, 789, 871, 885, 903, 944, 961], "ζ = 1": [93, 104, 117, 123, 125, 151, 156, 168, 172, 181, 206, 214, 232, 235, 258, 264, 269, 279, 315, 328, 347, 353, 354, 377, 395, 395, 414, 454, 735, 747, 834, 860, 891, 898, 948, 980]}, "(0, ζ, 0)": {"ζ = 0": [0, 0, 0, 116, 141, 158, 166, 175, 180, 188, 209, 217, 246, 251, 264, 269, 305, 309, 317, 351, 363, 366, 376, 378, 379, 380, 399, 415, 726, 738, 795, 855, 872, 916, 947, 988], "ζ = 1/2*": [63, 63, 85, 116, 134, 153, 164, 167, 173, 191, 200, 223, 243, 256, 258, 266, 268, 295, 318, 341, 351, 367, 367, 372, 375, 402, 408, 435, 728, 745, 812, 860, 880, 909, 947, 984], "ζ = 1": [93, 104, 117, 123, 125, 151, 156, 168, 172, 181, 206, 214, 232, 235, 258, 264, 269, 279, 315, 328, 347, 353, 354, 377, 395, 395, 414, 454, 735, 747, 834, 860, 891, 898, 948, 980]}, "(0, 0, ζ)": {"ζ = 0": [0, 0, 0, 116, 141, 159, 166, 178, 180, 188, 209, 217, 238, 246, 264, 268, 305, 309, 327, 351, 363, 363, 366, 379, 380, 394, 399, 411, 726, 738, 793, 795, 916, 943, 947, 953], "ζ = 1/4*": [41, 45, 58, 113, 119, 129, 183, 185, 194, 205, 210, 222, 230, 244, 252, 258, 310, 313, 323, 353, 359, 361, 367, 370, 385, 386, 410, 414, 728, 736, 791, 793, 922, 941, 949, 953], "ζ = 1/2": [81, 81, 86, 86, 100, 100, 194, 194, 208, 208, 223, 223, 234, 234, 238, 238, 317, 317, 334, 334, 356, 356, 374, 374, 381, 381, 417, 417, 732, 732, 790, 790, 933, 933, 952, 952]}}, "density_of_states": {"bin_width_cm-1": 50, "percent_of_modes": [0, 5, 11, 11, 11, 10, 10, 14, 6, 0, 0, 0, 0, 0, 2, 5, 3, 2, 6, 3]}, "mean_frequency_cm-1": 389, "mean_frequency_by_element_cm-1": {"Ni": 211, "Mo": 296, "O": 456}, "debye_temperature_of_the_mean_frequency_K": 746, "widest_gap_cm-1": 272, "branch_groups": [{"branches": 28, "range_cm-1": [0, 454], "kinetic_energy_percent": {"O": 61, "Ni": 21, "Mo": 17}}, {"branches": 8, "range_cm-1": [726, 988], "kinetic_energy_percent": {"O": 85, "Mo": 15}}], "zero_point_energy_meV_per_atom": 72.3, "vibrational_free_energy_meV_per_atom": {"50 K": 72, "100 K": 71, "200 K": 62, "298 K": 45, "600 K": -40, "1000 K": -207}, "vibrational_entropy_J_per_K_mol_atoms": {"50 K": 1.1, "100 K": 4.6, "200 K": 12.6, "298 K": 19.3, "600 K": 33.8, "1000 K": 45.8}, "isochoric_heat_capacity_J_per_K_mol_atoms": {"50 K": 2.6, "100 K": 8.0, "200 K": 15.0, "298 K": 18.5, "600 K": 22.7, "1000 K": 24.0}, "isochoric_specific_heat_at_298_K_J_per_g_K": 0.507, "mean_on_site_force_constant_N_per_m": {"Ni": 176, "Mo": 940, "O": 266}, "rms_displacement_along_one_axis_at_298_K_Å": {"Ni": 0.075, "Mo": 0.07, "O": 0.091}, "rms_displacement_along_one_axis_at_0_K_Å": {"Ni": 0.041, "Mo": 0.034, "O": 0.058}, "rms_displacement_by_axis_at_298_K_Å": {"Ni": {"a": 0.074, "b": 0.077, "c": 0.074}, "Mo": {"a": 0.064, "b": 0.068, "c": 0.077}, "O": {"a": 0.09, "b": 0.091, "c": 0.093}}}, "measured": ["Measured on NiMoO4 (C2/m): highest zone-centre phonon 961.7 cm⁻¹ (single crystal, 295 K, Raman spectroscopy).", "Measured on NiMoO4 (C2/m): standard entropy 19.6 J/(K·mol of atoms).", "Measured on NiMoO4 (C2/m): standard entropy 117.6 J/(mol K).", "Measured on NiMoO4 (C2/m): standard entropy 29.5 cal/(mol K) (298 K)."], "structure": {"cell": {"a": 5.697, "b": 8.578, "c": 6.228}, "sites": [["Ni", "4a", 0, 0, 0], ["Mo", "4c", 0, 0.3547, 0.25], ["O", "8f", 0, 0.2356, 0.0249], ["O", "8g", 0.2414, 0.9777, 0.25]], "relaxed_in": "r²SCAN+U (U = 2.4 eV on Ni and 2.7 eV on Mo)", "starting_structure": "a calculated one from the Open Quantum Materials Database"}, "ground_state": {"method": "r²SCAN+U", "program": "dft", "energy_above_hull_meV_per_atom": 11, "magnetic_order": "antiferromagnetic"}, "notes_on_the_results": {"notes": ["The zone's boundary is listed only where a wave doubles the cell. The softest mode there has 47% of its kinetic energy on Mo, 28% on O and 25% on Ni, and moves the atoms mostly along a.", "The forces are those of its calculated antiferromagnetic order at 0 K.", "The remaining notes are on the crystal's structure and ground state.", "The crystal lies 11 meV per atom above another structure of this formula, one from the Materials Project in space group P2/c."]}, "run_times": {"this_property": ["r²SCAN+U single point, 15 runs (12 atoms, 64 k-points, spin-polarised): 29 to 59 s each on 4 vCPUs (AMD EPYC), summing to 11 min.", "r²SCAN+U single point, 40 runs (24 atoms, 32 k-points, spin-polarised): 19 to 33 s each on 16 vCPUs (AMD EPYC), summing to 16 min.", "PBEsol+U single point (12 atoms, 60 k-points, spin-polarised): 12 s on 4 vCPUs (AMD EPYC).", "PBEsol+U single point (12 atoms, 294 k-points, spin-polarised): 11 s on 16 vCPUs (AMD EPYC).", "PBEsol+U relaxation (12 atoms, 60 k-points, spin-polarised, 5 steps): 14 s on 4 vCPUs (AMD EPYC).", "PBEsol+U single point with band energies, 3 runs (12 atoms, 294 k-points, spin-polarised): from 10 s (bands at 29 k-points) to 19 s (bands at 131 k-points) on 16 vCPUs (AMD EPYC), summing to 40 s.", "PBEsol+U DFPT permittivity and Born charges with their ground state (12 atoms, 60 k-points, spin-polarised): 80 s on 16 vCPUs (AMD EPYC).", "phonopy, phonon spectrum and thermal properties from given force constants (12 atoms): 5 s on 4 vCPUs (Intel Xeon).", "phonopy, phonon density of states from given force constants (12 atoms): 3 s on 4 vCPUs (Intel Xeon).", "phonopy, phonon dispersion from given force constants (12 atoms): 1 s on 4 vCPUs (Intel Xeon).", "Together these used 5.7 vCPU-hours."]}}